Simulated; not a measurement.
{"formula": "Rb3At2Br", "space_group": "Immm", "property": "refractive index and optical absorption", "method": {"name": "r²SCAN+rVV10 by independent particles, moved to HSE06's gap, without excitons, local fields, phonons or spin–orbit coupling", "program": "dft", "known_error": "In our tests on 54 crystals with direct gaps over 1.2 eV, it missed the refractive index measured below the gap by 3% on average, while Abbe numbers were about a quarter too high, and absorption near the edge was often only half the measured."}, "notes": ["If p, d or f levels of At form a band edge, spin–orbit coupling mixes them, which can shrink the spread between polarisations.", "The onsets rest on HSE06's gap, which is too narrow in such halides, and leave out excitons, which lower a real edge and so take back part of that error. In our tests on five, that gap lay from 1.5 eV under the measured edge of absorption to 0.3 above it.", "The remaining notes are on the crystal's structure and ground state.", "Nearly all the compounds of At from which the hull is built are copies of like elements' compounds, so a missing competing phase is likelier than usual.", "Spin–orbit coupling, left out unless a result names it, is strong in At. In our r²SCAN tests it raised four astatides' formation energies by 0.2 eV per At atom, lowered KAtF₄'s by as much, and narrowed the astatides' gaps by up to 0.9 eV.", "The gap in r²SCAN+rVV10 is typically 20 to 30% too narrow, by our tests.", "With spin–orbit coupling a gap in r²SCAN+rVV10 is usually too narrow, so it needn't be nearer the real one than the gap without."], "caution": "Some of these results are doubtful; see the notes after them.", "values": {"refractive_index_at_long_wavelengths": 1.73, "electronic_permittivity": 3.01, "refractive_index_at_589_nm": 1.78, "birefringence_at_long_wavelengths": 0.004, "birefringence_at_589_nm": 0.004, "abbe_number": 23, "onset_of_direct_absorption_at_1_per_μm_eV": 4.16, "onset_above_band_gap_eV": 0.09, "onset_of_direct_absorption_at_10_per_μm_eV": 5.13, "direct_absorption_at_589_nm_per_μm": 0, "efficiency_of_an_ideal_solar_cell_0.5_μm_thick_by_direct_absorption_percent": 0.0}, "structure": {"cell": {"a": 5.105, "b": 7.296, "c": 15.459}, "sites": [["Rb", "2a", 0, 0, 0], ["Rb", "4i", 0, 0, 0.3492], ["At", "4j", 0.5, 0, 0.1721], ["Br", "2d", 0.5, 0, 0.5]], "relaxed_in": "r²SCAN+rVV10", "starting_structure": "a guess, made by putting other elements into another crystal's structure, with its cell estimated from like compounds, by learned potentials and a fit to DFT's volumes"}, "ground_state": {"method": "r²SCAN+rVV10", "program": "dft", "energy_above_hull_meV_per_atom": 15, "magnetic_order": "none"}, "notes_on_the_results": {"notes": ["Every transition is moved up by 0.45 eV, which makes the least direct gap 4.07 eV, as in HSE06. That is also its band gap.", "The transition across r²SCAN+rVV10's least direct gap, at Γ, is allowed: its Kane energy 2|p|²/m is 2.12 eV, as a mean over polarisations (6.4 along a, 0.00 along b and 0.00 along c). Another strong transition lies only 0.09 eV higher, and isn't counted.", "Some polarisation reaches 1 per μm at 4.09 eV, and at 4.30 eV all of them do, a spread of 0.22 eV. By axis, it is first reached at 4.09 eV along a, 4.18 eV along b and 4.30 eV along c.", "Up to 11 eV, the mean ε₂, smoothed by 0.1 eV, has peaks of 5.0 at 6.6 eV and 4.1 at 8.5 eV.", "Spin–orbit coupling, which is left out, narrows the least direct gap by 0.83 eV, and may move the onsets by as much."]}, "run_times": {"this_property": ["HSE06 single point with band energies (6 atoms, 32 k-points, bands at 3 k-points): 28 s on 16 vCPUs (Intel Xeon).", "r²SCAN+rVV10 single point with independent-particle optics, 2 runs (6 atoms, 64 k-points): 59 s (1 k-point for the optics, 22 empty bands) and 6.7 min (48 empty bands, k·p interpolation between the k-points) on 4 vCPUs (Intel Xeon).", "Together these used 38 vCPU-minutes."]}}